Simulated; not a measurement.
{"formula": "YFeAl5", "space_group": "P4/mmm", "property": "magnetic ground state among collinear orders", "method": {"name": "r²SCAN", "program": "dft", "known_error": "On metals of V to Ni other than oxides and halides in our tests, it told rightly whether a magnet has a net moment or is an antiferromagnet in 82 of 96, made strong magnets' net moments 14% too large on average, and gave moments to 13 of 22 that have no magnetic order. Its competing phases and elements may have used any of our builds. Put on one zero, their energies agreed within 0.13 meV per atom in nine of ten, but about one magnetic run in fifty ended in another state."}, "notes": ["The moments are spins alone, and a site's is that within a sphere whose radius is about 0.4 of its atom's shortest bond.", "r²SCAN puts the magnetic metals Cr, Fe and Co too low in energy beside many of their compounds, so one that has been made can seem unstable, most of all where that element is among its competing phases.", "Plain r²SCAN's moments in the antiferromagnetic metals that we tested were about right where the measured ones are large, but 1 to 2 μB too high where those are about 2 μB or less. Plain r²SCAN also gives moments, small or large, to many metals that have no magnetic order."], "caution": "Some of these results are doubtful; see the notes after them.", "values": {"magnetic_order": "antiferromagnetic", "kind_of_order_is_decided_in_this_method": true, "net_moment_μB_per_formula_unit": 0.0, "site_moments_μB": {"Fe": [1.73, -1.73]}}, "structure": {"cell": {"a": 4.223, "c": 6.867}, "sites": [["Y", "1a", 0, 0, 0], ["Fe", "1b", 0, 0, 0.5], ["Al", "1c", 0.5, 0.5, 0], ["Al", "4i", 0, 0.5, 0.3114]], "relaxed_in": "r²SCAN", "starting_structure": "a calculated one from the Alexandria database"}, "ground_state": {"method": "r²SCAN", "program": "dft", "energy_above_hull_meV_per_atom": 37}, "notes_on_the_results": {"notes": ["Spins are opposed in all of the Fe–Fe pairs at 4.22 Å and in none at 5.97 Å. The spins form alternating (111) layers, 2.7 Å apart.", "This is the lowest state found from six collinear starts. With the two compared states relaxed and with the full k-points, this state lies 145 meV per Fe below parallel spins.", "In the relaxed state with parallel spins, an ion's moment is under half of its size here, so that difference isn't a coupling of the spins."]}}